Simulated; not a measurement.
{"formula": "CsAgSeBr6", "space_group": "P312", "property": "Bader charges", "method": {"name": "r²SCAN+rVV10, with Bader's analysis of the density", "program": "our DFT code", "known_error": "In our tests on over 100 crystals, our DFT code's and VASP's mean charges of an element differed by 0.01 e in the median, and by about 0.3 e at most, in perchlorates, where our DFT code's match a calculation with all the electrons."}, "notes": ["A Bader charge is not an oxidation state: in a salt it's usually smaller, and in an alloy it also counts how the atoms share the space.", "Our own script averages the atoms' charges, and gives any maximum of the density on a bond between two like atoms of a non-metal or metalloid to those atoms.", "The remaining notes are on the crystal's structure and ground state.", "r²SCAN+rVV10 puts Cu's and Ag's filled d levels too high, so such a compound's gap is typically 1 to 2 eV too narrow, and can close."], "values": {"mean_charges_e": {"Cs": 0.87, "Ag": 0.55, "Se": 0.9, "Br": -0.39}, "mean_basin_volumes_Å3": {"Cs": 39.7, "Ag": 19.9, "Se": 15.9, "Br": 37.9}}, "structure": {"cell": {"a": 7.053, "c": 7.924}, "sites": [["Cs", "1a", 0, 0, 0], ["Ag", "1d", "1/3", "2/3", 0.5], ["Se", "1f", "2/3", "1/3", 0.5], ["Br", "6l", 0.3766, 0.0261, 0.69]], "relaxed_in": "r²SCAN+rVV10", "starting_structure": "a calculated one from the Alexandria database"}, "ground_state": {"method": "r²SCAN+rVV10", "program": "our DFT code", "energy_above_hull_meV_per_atom": 101, "magnetic_order": "none"}, "notes_on_the_results": {"notes": ["The basins leave out 11% of the cell, where the density is under 0.001 electrons per bohr³.", "The remaining notes are on the crystal's structure and ground state.", "The crystal's relaxation began in space group C2 with 9 atoms in the primitive cell, and ended within 0.03 Å of the higher symmetry of space group P312."]}, "run_times": {"this_property": ["Our DFT code, r²SCAN+rVV10 single point with Bader charges (9 atoms, 108 k-points): 77 s on 4 vCPUs (Intel Xeon)."]}}